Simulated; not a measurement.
{"formula": "NiTeSe2", "space_group": "R-3m", "property": "electric field gradients and quadrupole couplings", "method": {"name": "r²SCAN", "program": "our DFT code", "known_error": "In our tests on 74 crystals, none a known magnet or with a U, 83 quadrupole couplings lay typically 10% from the measured ones, but small ones can be far off, and in four salts with nearly degenerate d orbitals Fe's Mössbauer splittings were mostly 1.6 to 3 times too large."}, "notes": ["The gradients are for atoms at rest. Vzz is the tensor's principal value of largest size. A coupling is the size of eQVzz/h, for the isotope's tabulated quadrupole moment Q (Stone, IAEA, INDC(NDS)-0833, 2021).", "Spin–orbit coupling is left out, which can move the gradients at and beside Te. In our tests it moved some heavy elements' by next to nothing, and Bi's in Bi₂Se₃ by over half.", "The gradient at Ni is less sure than the known error says. In our repeats of gradients over 0.3 × 10²¹ V/m² that passed our other checks, our DFT code's and VASP's sizes differed by over a quarter at 17 of 48 sites of Ni and 12 of 44 of Ir, against 4% of all others.", "The gradients are those of the magnetic state, whose order, uneven filling of the orbitals or slight distortion can give a site a gradient or an asymmetry that the structure's symmetry forbids. Where it makes a site's atoms differ, the largest is given. An NQR line leaves out the hyperfine field of that order, which would split it.", "The remaining notes are on the crystal's structure and ground state.", "Without a U, r²SCAN can turn an insulating sulfide or selenide with moments into a metal, as r²SCAN did GaV₄S₈ in our tests, though most such metals had no gap in HSE06 either.", "r²SCAN can give a metal moments that are too large, or that the real one lacks, and can choose the wrong order."], "caution": "Some of these results are doubtful; see the notes after them.", "values": {"sites": {"Ni": {"Vzz_1e21_V_per_m2": 0.98, "asymmetry": 0.0, "Vzz_axis": "along c", "isotope": "61Ni", "quadrupole_coupling_size_MHz": 3.84, "highest_NQR_line_MHz": 1.92}, "Te": {"Vzz_1e21_V_per_m2": 45.0, "asymmetry": 0.0}, "Se": {"Vzz_1e21_V_per_m2": 11.2, "asymmetry": 0.0}}}, "structure": {"cell": {"a": 3.598, "c": 24.223}, "sites": [["Ni", "3a", 0, 0, 0], ["Te", "3b", 0, 0, 0.5], ["Se", "6c", 0, 0, 0.3854]], "relaxed_in": "r²SCAN", "starting_structure": "a calculated one from the Alexandria database"}, "ground_state": {"method": "r²SCAN", "program": "our DFT code", "energy_above_hull_meV_per_atom": 87, "magnetic_order": "antiferromagnetic"}, "notes_on_the_results": {"notes": ["By Löwdin's projections, Ni's d orbitals hold 8.67 electrons, and dxy + dx²−y² − (dxz + dyz)/2 − dz² is 0.00, with z along the axis of Vzz. These counts move charge from anions to cations, so they compare only between sites with like neighbours, and to about 0.03 electron. A positive imbalance makes Vzz more positive, but uneven p orbitals, which aren't counted, often outweigh it.", "At Te and Se, a coarser mesh of k-points may change the gradient by up to a quarter, or by 0.04 × 10²¹ V/m² where it is small.", "The remaining notes are on the crystal's structure and ground state.", "The Ni ions lie on a symmetry axis and, by a rough count from the net moment, may have their d level partly filled. Uniform strains that split it led to no clearly lower state, but no run started from a Jahn–Teller distortion that alternates from ion to ion. So r²SCAN could have missed a gap that needs such a distortion, or an order of the orbitals or charges."]}, "run_times": {"this_property": ["Our DFT code, r²SCAN single point with electric field gradients, 2 runs (8 atoms, spin-polarised): 38 s (1,323 k-points) and 73 s (2,704 k-points) on 16 vCPUs (AMD EPYC).", "Our DFT code, r²SCAN single point (8 atoms, 484 k-points, spin-polarised): 2.0 min on 4 vCPUs (Intel Xeon).", "Together these used 38 vCPU-minutes."]}}